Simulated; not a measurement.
{"subject": "Diffusion of one Cu adatom on Pt(111) with a quarter monolayer of Cl", "series": ["Adatoms on Pt(111) with a quarter monolayer of Cl, in which the adatom changes", "Cu adatoms on Pt(111), with a quarter monolayer of an adsorbate, in which the adsorbate changes"], "substrate": "The cell has Pt₆₄Cl₄ and one adatom, in 11.08 × 11.08 Å at 60°, and is 23.9 Å high. It was cut from the fcc crystal (a = 3.918 Å in PBEsol), with close-packed rows along x, and its lowest 32 atoms are held. The added element's arrangement is a chosen model, p(2×2) and begun in the fcc hollows, and wasn't compared with others, such as mixed, clustered or misfitted ones. The clean slab was relaxed in each semilocal method, also from one random shake, after which it distorted by up to 0.65 Å in RPBE (which lowers the cell by 0.15 eV). Each method keeps its own lowest structure, and the others' began from r²SCAN+rVV10's. The lowest site's slab was also relaxed without its adatom. That found nothing lower in PBEsol and r²SCAN+rVV10. It ended under that clean slab, by 0.05 eV in RPBE (with atoms moved by up to 1.4 Å). So there adsorption energies count from that reconstructed layer, which this cell's size may select, and whose arrangement the site may or may not share. The clean surface's other values, the changes from it and the names of places are of the first structure. No other reconstruction was tried, whatever the real face does.", "method": {"PBEsol": "Plane-wave PAW in the DFT code, with a cutoff of 420 eV (the middle of a smooth one), 3 × 3 k-points centred on Γ, Gaussian smearing of 0.15 eV extrapolated to zero, and a dipole correction. Sites and saddles were run without spin, unless a test of each found a lower magnetic state. Each site and saddle is converged to 0.03 eV/Å on DFT's own forces, and each saddle's DFT curvature along its path is negative or nearly zero, unless a doubt says otherwise. Forces had an SCF tolerance of 1e-6 eV an atom, which is looser than the default. Each energy had the default, and the program's search for lower electronic states. In a magnetic slab that search keeps the order of the slab's moments.", "r²SCAN+rVV10": "Converged in the same way at its own lattice constant (+0.2%), with a cutoff of 570 eV. Its points began at PBEsol's, and it had no search of its own for other sites or paths.", "RPBE": "Converged in the same way at its own lattice constant (+1.9%), with a cutoff of 420 eV. PBEsol's points didn't give its barriers, so it had a search of its own, from those paths.", "search": "The learned potential PET-MAD-S v1.6.0 and then PET-OMAD-S v1.0.0, corrected to this case's 60 PBEsol points, proposed the structures. From 10 unlike places it found 8 sites and traced 14 paths between sites. Exchange with the surface's atoms isn't covered. Every energy here is DFT's, but which sites a saddle joins, and the stability of each point in other directions, rest on that corrected potential.", "left_out": "The energies have no zero-point or thermal part, and no spin–orbit coupling. The cell is neutral, and the surface has no defects but those named."}, "known_errors": ["No measurement on a strained, capped, alloyed or partly covered metal was compared. Against 87 measured barriers on flat faces, mostly of metals, r²SCAN+rVV10's median error is 26% (0.08 eV), more often too high than too low, which misses our mark of 20%. Between cases that share an adatom or a substrate and differ by over 0.1 eV, it has the right order in 169 of 186 pairs, with a mean error of 47% of the mean difference. The measurements have errors too, and those of different laboratories sometimes differ severalfold. On the 67 that all three have, the median errors are 25% in r²SCAN+rVV10, 26% in PBEsol and 19% in RPBE.", "Against 26 measured adsorption energies of metal atoms, nearly all on metals, r²SCAN+rVV10's median error is 26% (0.53 eV; always guessing the measured median gives 15%), and it binds too strongly in 21. That misses our mark of 10%.", "A harder search from other starts, begun on another potential, was made for 24 random cases of this sort. It changed none of 31 barriers by over 0.03 eV, and 2 more had a value in only one of the searches. Rearranged structures are only met by chance, and it met one over 0.1 eV below the usual search's lowest in 1 of those cases. In one its lowest site was 1.6 eV (20%) higher.", "In 15 random cases on flat metals, two more layers with a finer k-mesh and more vacuum changed barriers by a mean of 0.01 eV (2% of their mean size) and at most 0.03 eV, and adsorption energies by a mean of 0.04 eV (1% or less of their mean size) and at most 0.14 eV. In 1 case the larger cell gave no barrier. In one more the two cells' lowest sites were unlike structures, 2.8 eV apart.", "In 11 random cases on flat metals, a wider cell changed barriers by a mean of 0.01 eV (3% of their mean size) and at most 0.07 eV, and adsorption energies by a mean of 0.04 eV (1% of their mean size) and at most 0.11 eV. In one more the two cells' lowest sites were unlike structures, 1.1 eV apart."], "meanings": "An adsorption energy is from the clean slab and the free atom, and is negative where the atom binds. A barrier for hopping is the highest saddle on the lowest route that was found from the adatom's lowest site to a copy of it, less that site's energy. A structure counts as rearranged, and not as a site, if an atom of the slab has left its place, or if the adatom lies over 2 Å below where it would touch the slab from above (by covalent radii). The capping Cl isn't counted in that height, so a site may lie between the caps or under them. At a site the Cl may have moved to the next hollow, but not off the slab.", "doubts": ["Some of these results are doubtful; see the notes after them."], "energies_eV": {"barrier for hopping, in the easiest direction": {"PBEsol": 0.674, "r²SCAN+rVV10": 0.64, "RPBE": 0.439}, "adsorption energy": {"PBEsol": -4.712, "r²SCAN+rVV10": -4.895, "RPBE": -3.824}}, "agreement_between_methods": ["The barrier for hopping spans 0.235 eV among these 3 methods, or 40% of their mean size.", "The adsorption energy spans 1.071 eV among these 3 methods, or 24% of their mean size.", "They agree on the sign of each energy that more than one of them gives."], "rates_per_second": {"about": "At 25, 100, 250 and 400 °C, for crossing one copy of that saddle from the site that its barrier counts from, by transition-state theory with no tunnelling or recrossing. The prefactors haven't been checked against measurements, and an error of 0.1 eV in a barrier changes a rate 49-fold at 25 °C and 5.6-fold at 400 °C.", "hopping, in the easiest direction": {"prefactor": "6.2e12, 7.8e12, 1.1e13, 1.4e13 (assumed to be kT/h, so these rates may be tenfold off or more)", "PBEsol": "2.5e1, 6.1e3, 3.5e6, 1.3e8", "r²SCAN+rVV10": "9.4e1, 1.8e4, 7.4e6, 2.3e8", "RPBE": "2.4e5, 9.2e6, 6.4e8, 7.2e9", "fastest_over_slowest": "9.4e3, 1.5e3, 1.8e2, 57"}}, "routes_in_PBEsol": {"barrier for hopping, in the easiest direction": "Routes of this height span the whole plane. On the corrected potential one of them has 7 moves, of 0.8, 1.5, 1.5, 0.8, 0.0, 1.4 and 0.0 Å, and advances by (5.5, 0.0) Å. A move of under 0.3 Å is the surface's own rearrangement, such as a dimer's flip. At its highest saddle it is mostly the surface's atoms that move."}, "sites_and_saddles_in_PBEsol": {"lowest site": {"nearest_neighbours_A": "2 Cl at 2.14, 1 Pt at 2.60, 1 Pt at 2.61", "height_over_the_clean_slab's_outermost_atom_A": 0.29, "most_displaced_atom_of_the_slab": "Cl, by 1.83 Å, with its neighbours 1 Cu at 2.14, 1 Pt at 2.40 Å", "adatom's_Bader_charge_e": 0.59, "adatom's_Hirshfeld_moment_muB": 0.0, "change_in_the_work_function_eV": 0.16, "atoms_around_the_adatom_A": "Cu 0.00 0.00 0.00; Cl 1.84 -1.03 0.36; Cl -1.83 1.04 0.36; Pt -0.79 -1.18 -2.17; Pt 0.66 1.22 -2.20; Pt 2.06 -1.15 -2.03; Pt -2.15 1.17 -2.02; Pt 0.64 -3.48 -2.17"}, "saddle of the hop": {"energy_over_the_lowest_site_eV": 0.674, "nearest_neighbours_A": "1 Cl at 2.15, 1 Cl at 2.16, 1 Cl at 2.61, 1 Pt at 2.63, 1 Pt at 2.74, 1 Pt at 2.77", "height_over_the_clean_slab's_outermost_atom_A": 0.37, "most_displaced_atom_of_the_slab": "Cl, by 1.45 Å, with its neighbours 1 Cu at 2.15, 1 Pt at 2.42 Å", "adatom's_Bader_charge_e": 0.61, "adatom's_Hirshfeld_moment_muB": 0.0, "change_in_the_work_function_eV": 0.32, "adatom's_rough_share_of_the_motion_along_the_path": 0.19, "atoms_around_the_adatom_A": "Cu 0.00 0.00 0.00; Cl 2.03 0.67 0.23; Cl -1.98 0.83 0.22; Cl -0.38 -2.58 -0.12; Pt 0.05 -1.45 -2.20; Pt -1.41 0.98 -2.13; Pt 1.52 0.96 -2.12; Pt -2.74 -1.46 -2.32; Pt 2.83 -1.48 -2.30; Pt 0.05 3.31 -2.27"}}, "in_the_other_searches": {"RPBE": {"lowest site": {"nearest_neighbours_A": "1 Cl at 2.18, 1 Cl at 2.19, 1 Pt at 2.69, 1 Pt at 2.70", "size_of_the_adatom's_moment_muB": 0.0}, "saddle of the easiest hop": {"nearest_neighbours_A": "1 Cl at 2.21, 1 Cl at 2.23, 1 Pt at 2.57", "size_of_the_adatom's_moment_muB": 0.0}}}, "clean_surface": {"work_function_eV": {"PBEsol": 5.21, "r²SCAN+rVV10": 5.41, "RPBE": 5.47}, "largest_Hirshfeld_moment_of_an_atom_muB": {"PBEsol": 0.0, "r²SCAN+rVV10": 0.39, "RPBE": 0.0}}, "free_atom": {"moment_muB": {"PBEsol": 1.0, "r²SCAN+rVV10": 1.0, "RPBE": 1.0}}, "notes_on_the_results": {"doubts": ["The search in RPBE ended with a site or path that DFT hadn't converged and that might change a barrier.", "The search in RPBE stopped at its limit of paths or time, with rival routes untraced, so a barrier may be too high, and the direction that is called the easiest is only the easiest that was found.", "The separate search in RPBE gave a lower barrier for hopping in the easiest direction. Its saddle isn't quite PBEsol's, so the difference may be a missed path's, and not the functional's.", "The clean slab is magnetic in r²SCAN+rVV10 (up to 0.39 μB on an atom), but not in PBEsol and RPBE. That magnetism may be an error of the functional, which its values then carry.", "The clean slab takes another structure in RPBE than in r²SCAN+rVV10, so their values are for unlike surfaces."]}, "run_times": ["r²SCAN+rVV10 relaxation of a bulk metal in the DFT code (1 atoms): 10 s on 8 vCPUs (AMD EPYC).", "r²SCAN+rVV10 relaxation of a clean slab (68 atoms): 1,627 s on 16 vCPUs (AMD EPYC).", "PBEsol relaxation of a bulk metal in the DFT code (1 atoms): 7 s on 8 vCPUs (AMD EPYC).", "PBEsol relaxation of a clean slab, 2 runs (68 atoms): 63 to 554 s each on 16 vCPUs (AMD EPYC, AMD EPYC 9755).", "search for sites and paths on the learned potential PET-MAD-S v1.6.0 (69 atoms): 4,170 s on 8 vCPUs (AMD EPYC).", "PBEsol single points that steer the search in the DFT code, 13 runs (69 atoms): 16 to 22 s each on one H100.", "search for sites and paths on the learned potential PET-OMAD-S v1.0.0, corrected to the DFT points so far, 19 runs (69 atoms): 345 to 10,383 s each on 16 vCPUs (AMD EPYC, Intel Xeon).", "PBEsol points that settle a minimum, and its search for lower states, in the DFT code, 3 runs (69 atoms): 29 to 64 s each on one H100.", "PBEsol points that settle a saddle, and its search for lower states, in the DFT code, 2 runs (69 atoms): 38 to 56 s each on one H100.", "search for sites and paths on the learned potential PET-OMAD-S v1.0.0, corrected to the DFT points so far, 2 runs (69 atoms): 248 to 3,789 s each on 8 vCPUs (AMD EPYC).", "PBEsol single point of a clean slab, with the search for lower states, in the DFT code (68 atoms): 425 s on 16 vCPUs (Intel Xeon).", "PBEsol states of a free atom in the DFT code (1 atoms): 11 s on 8 vCPUs (AMD EPYC).", "r²SCAN+rVV10 single point of a clean slab, with the search for lower states, in the DFT code (68 atoms): 1,506 s on 16 vCPUs (Intel Xeon Platinum 8488C).", "r²SCAN+rVV10 states of a free atom in the DFT code (1 atoms): 40 s on 8 vCPUs (AMD EPYC).", "r²SCAN+rVV10 points that settle a minimum, and its search for lower states, in the DFT code, 2 runs (69 atoms): 61 to 137 s each on one H100.", "r²SCAN+rVV10 points that settle a saddle, and its search for lower states, in the DFT code, 2 runs (69 atoms): 59 to 86 s each on one H100.", "RPBE relaxation of a bulk metal in the DFT code (1 atoms): 8 s on 8 vCPUs (AMD EPYC).", "RPBE relaxation of a clean slab, 2 runs (68 atoms): 87 to 547 s each on 16 vCPUs (Intel Xeon 6975P-C).", "RPBE single point of a clean slab, with the search for lower states, in the DFT code (68 atoms): 494 s on 16 vCPUs (Intel Xeon 6975P-C).", "RPBE states of a free atom in the DFT code (1 atoms): 11 s on 8 vCPUs (AMD EPYC).", "RPBE points that settle a minimum, and its search for lower states, in the DFT code, 24 runs (69 atoms): 35 to 67 s each on one H100.", "RPBE points that settle a saddle, and its search for lower states, in the DFT code, 24 runs (69 atoms): 26 to 59 s each on one H100.", "RPBE single points that steer the search in the DFT code, 53 runs (69 atoms): 10 to 30 s each on one H100.", "PBEsol relaxation of a clean slab (68 atoms): 13 s on one H100.", "PBEsol single point of a clean slab, with the search for lower states, in the DFT code (68 atoms): 19 s on one H100.", "r²SCAN+rVV10 relaxation of a clean slab (68 atoms): 25 s on one H100.", "r²SCAN+rVV10 single point of a clean slab, with the search for lower states, in the DFT code (68 atoms): 77 s on one H100.", "RPBE relaxation of a clean slab (68 atoms): 11 s on one H100.", "RPBE single point of a clean slab, with the search for lower states, in the DFT code (68 atoms): 21 s on one H100."]}